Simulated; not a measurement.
{"formula": "Ba2HfTiN4", "space_group": "P4mm", "property": "band gap under pressure", "method": {"name": "r²SCAN, from cells of slightly less and more volume with the shape and atoms relaxed, at 0 K", "program": "dft", "known_error": "In our tests of r²SCAN on nine mostly stiff crystals without moments, the gap's dE/d ln V was on average 1.0 eV from the measured one and its dE/dP 7 meV per GPa, though a soft crystal's error per GPa can be many times that."}, "notes": ["The slopes leave out spin–orbit coupling, which can change them.", "The remaining notes are on the crystal's structure and ground state.", "The gap in r²SCAN is typically 20 to 30% too narrow, by our tests."], "caution": "Some of these results are doubtful; see the notes after them.", "values": {"gap_slope_with_pressure_meV_per_GPa": null, "gap_slope_with_log_volume_eV": null, "least_direct_gap_slope_with_log_volume_eV": 1.07, "hydrostatic_bulk_modulus_GPa": 107}, "structure": {"cell": {"a": 4.055, "c": 8.242}, "sites": [["Ba", "1a", 0, 0, 0], ["Ba", "1b", 0.5, 0.5, 0.3194], ["Hf", "1a", 0, 0, 0.5911], ["Ti", "1b", 0.5, 0.5, 0.7571], ["N", "1a", 0, 0, 0.3499], ["N", "1b", 0.5, 0.5, 0.976], ["N", "2c", 0.5, 0, 0.6834]], "relaxed_in": "r²SCAN", "starting_structure": "a calculated one from the Open Quantum Materials Database"}, "ground_state": {"method": "r²SCAN", "program": "dft", "energy_above_hull_meV_per_atom": 6, "band_gap_eV": 1.22, "band_gap_with_spin_orbit_eV": 1.13, "magnetic_order": "none"}, "notes_on_the_results": {"notes": ["With 2% less and more volume (steps of 0.02 in ln V), and the shape and atoms relaxed, the pressure changes by +2.27 and −2.00 GPa, which is a bulk modulus of 107 GPa. Each 1% of volume changes a by 0.21% and c by 0.58%.", "The r²SCAN gap changes by −37 meV when squeezed and by +25 meV when stretched. Those make no single slope, as the top of the valence bands moves to another k-point when stretched. The squeezed side alone gives a dE/d ln V of 1.85 eV and the stretched side 1.25, and neither counts as a result.", "The least direct gap changes by −23 meV when squeezed and by +20 meV when stretched, so its dE/d ln V is 1.07 eV and its dE/dP is −10.0 meV per GPa."]}, "run_times": {"this_property": ["r²SCAN relaxation in a fixed cell, 7 runs (8 atoms, 294 k-points): from 29 s (3 steps) to 42 s (5 steps) on 4 vCPUs (AMD EPYC), summing to 4.1 min.", "r²SCAN single point with band energies, 3 runs (8 atoms, 64 k-points): from 8 s (bands at 25 k-points) to 10 s (bands at 24 k-points) on 4 vCPUs (AMD EPYC), summing to 27 s.", "Together these used 18 vCPU-minutes."]}}